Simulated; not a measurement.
{"about": "The threshold displacement energy is the least kinetic energy that one atom of a crystal has to be given for a defect to be left behind. It decides which ions and electrons damage the crystal in plasma etching, ion implantation and electron microscopy, and it depends strongly on the direction of the kick.", "case": "O, bonded to 1 Ga and 3 In, in InGaZnO4 (layered, Ga/Zn-ordered structure), kicked in one direction (random direction 1, along [0.16 −1 0.3], 14° from pointing at a bonded neighbour)", "series": ["Displacing O, bonded to 1 Ga and 3 In, in InGaZnO4 (layered, Ga/Zn-ordered structure), as the kick's direction (indexed in axes of about 5.8, 3.3 and 8.6 Å) changes", "Displacing an atom Q, bonded to 3 A and 1 X, in crystals AXZQ4 of the layered, Ga/Zn-ordered structure, with the kick's direction fixed (random direction 1, along [0.16 −1 0.3], 14° from pointing at a bonded neighbour), as the crystal changes"], "method": "Born–Oppenheimer molecular dynamics in r²SCAN, in VASP (plane waves to 400 eV, the PAW files In_d_GW, Ga_d_GW, Zn_GW, O_GW_new, the Γ point alone, no spin, and Gaussian smearing of 0.1 eV), in a cell of 182 atoms at the lattice constants of r²SCAN. One atom of the relaxed crystal is given the kick, and our own velocity Verlet integrator moves the atoms on VASP's forces. Friction on the half of the atoms that lie farthest from the kick stands in for the rest of the crystal. A trajectory ends once every atom is back on a site of its own element, though not necessarily its first one, or once the damage has stopped changing. What is left is then relaxed, and counts as damage if an atom is still out of place and the cell lies over 0.5 eV above the perfect one. The kick is raised in strides of 20%, or more while no atom gets far, and the first stride that leaves damage is halved. Where an atom first went over 1.8 bonds and came back, at under two thirds of the threshold, the kicks 9.5% on either side are tried too. This ordered crystal stands in for the films in chips, which are mostly amorphous.", "limits": "The nuclei are classical and start at rest, with no thermal or zero-point motion, which would blur the threshold. The electrons stay in their lowest state without spin, so excited states and doping play no part. The cell as a whole is neutral, though a vacancy and an interstitial in it can take opposite charges. Damage counts as lasting if it's still there at the end, however small the barrier to its healing, so much of it may not survive at room temperature. A stronger kick doesn't always leave more damage, and a narrow window of damage can be missed between the kicks that were tried, or below them.", "tests_of_the_method": "The cell's size, the friction and the rules for ending a trajectory were tested without DFT, on 180 thresholds in eight classical models of Si, diamond, SiC, GaN, CdTe, quartz and MgO, against longer runs in cells of about 4,000 atoms with no friction, and with the damage relaxed in both. Of the thresholds for any damage, 60% were the same and 86% within 20%, but 8% differed by over a factor of 1.5, and those for a vacancy and an interstitial did about as well. In the same models a search in steps of 9.5% found a lower window of damage in a tenth of the cases, a median 30% lower. The PAW files' errors at short range are from two free atoms' energy in r²SCAN, in VASP at 400 eV, less that with all electrons, in PySCF. Of 24 relaxed vacancy–interstitial pairs that were drawn at random (in Al2O3, AlN, GaAs, Ge, MgO, Si3N4, SiC, SiGe, SiO2), and run for 0.5 ps at about 250 K, 24 lasted. ", "lab_check": "In oxides this method missed its check against measurements. It sets r²SCAN's least threshold for a vacancy and an interstitial, over 10 to 16 directions, against one study's least threshold for each atom, as measured by irradiation with electrons: Al in Al2O3, 16.4 against 18 eV (−9%, Radiation Effects 74, 181 (1983)); O in Al2O3, 21.6 against 76 eV (−72%, Radiation Effects 74, 181 (1983)); O in MgO, 19.7 against 49 eV (−60%, J. Chem. Phys. 90, 807 (1989)). Other measurements for O in Al2O3 run from 40 to 90 eV. The median error is 60%, against a pass mark of 25%. Of the 3 pairs whose measured values differ by a factor of 1.5 or more, 3 are in the right order, against a mark of 80%, and the error in their log ratios is 81% of those ratios' size, against a mark of 50%. That is 3 of the 6 atoms that were planned, and the rest were left out for their cost and their little use in chips. Our damage may be among any element and has to last only a picosecond or less, whereas a measurement is put down to one element, and sees only defects that last far longer. The cause of the miss isn't known. These lowest pairs were each run for 0.5 ps at about 280 K and at 890 K. That of O in Al2O3 healed in one of its two runs, but the next lowest, at 23.7 eV, lasted, as did the other two.", "crystal_in_r²SCAN": {"name": "InGaZnO4 (layered, Ga/Zn-ordered structure)", "axes_in_which_directions_are_indexed_Å": {"a": [5.763, 0.0, 0.001], "b": [0.0, 3.3, 0.0], "c": [0.002, 0.0, 8.599]}, "volume_per_atom_Å³": 11.68, "masses_Da": {"In": 114.82, "Ga": 69.72, "Zn": 65.38, "O": 16.0}, "shortest_distance_between_the_supercell's_images_Å": 13.2, "the_struck_atom's_bonds_Å": {"Ga": [1.94], "In": [2.21, 2.21, 2.23]}, "the_struck_atom's_Bader_charge": -1.31, "mean_Bader_charges": {"In": 1.94, "Ga": 1.92, "Zn": 1.32, "O": -1.29}}, "direction": {"name": "random direction 1, along [0.16 −1 0.3], 14° from pointing at a bonded neighbour", "unit_vector": [0.212, -0.77, 0.602], "atoms_near_its_line": [{"element": "In", "ahead_Å": 2.15, "aside_Å": 0.52}, {"element": "O", "ahead_Å": 2.35, "aside_Å": 1.62}, {"element": "O", "ahead_Å": 4.3, "aside_Å": 1.05}]}, "threshold_displacement_energy_in_r²SCAN": {"for_any_lasting_damage": {"eV": 49.1, "between_eV": [46.9, 51.4]}, "for_a_vacancy_and_an_interstitial": {"eV": 49.1, "between_eV": [46.9, 51.4]}, "about": "Each is the middle of the two kicks that it lies between. The second needs an empty site: one that is left over when as many sites as possible are each given an atom of their own, within 0.8 of their shortest bond, or 0.65 for an atom of another element that has a nearer site. The second is usually sought up to three times the first, or 153 eV. The first also counts switched bonds and swapped atoms, if they cost over 0.5 eV. Either counts damage among any of the crystal's elements, and not only the struck one."}, "kicks_tried_in_r²SCAN": [{"kick_eV": 11.9, "outcome": "no damage: the crystal healed", "farthest_move_of_the_struck_atom_Å": 1.56, "most_kinetic_energy_of_another_atom_eV": 3.0, "fs": 109, "steps": 57, "drift_in_energy_as_percent_of_the_kick": -1.6}, {"kick_eV": 14.3, "outcome": "no damage: the crystal healed", "farthest_move_of_the_struck_atom_Å": 1.67, "most_kinetic_energy_of_another_atom_eV": 3.7, "fs": 113, "steps": 61, "drift_in_energy_as_percent_of_the_kick": -1.9}, {"kick_eV": 17.2, "outcome": "no damage: the crystal healed", "farthest_move_of_the_struck_atom_Å": 1.77, "most_kinetic_energy_of_another_atom_eV": 4.6, "fs": 125, "steps": 67, "drift_in_energy_as_percent_of_the_kick": -2.0}, {"kick_eV": 20.6, "outcome": "no damage: the crystal healed", "farthest_move_of_the_struck_atom_Å": 1.84, "most_kinetic_energy_of_another_atom_eV": 5.6, "fs": 132, "steps": 74, "drift_in_energy_as_percent_of_the_kick": -1.7}, {"kick_eV": 24.8, "outcome": "no damage: the crystal healed", "farthest_move_of_the_struck_atom_Å": 1.65, "most_kinetic_energy_of_another_atom_eV": 6.9, "fs": 140, "steps": 82, "drift_in_energy_as_percent_of_the_kick": -1.9}, {"kick_eV": 29.7, "outcome": "no damage: the crystal healed", "farthest_move_of_the_struck_atom_Å": 2.63, "most_kinetic_energy_of_another_atom_eV": 8.3, "fs": 269, "steps": 143, "drift_in_energy_as_percent_of_the_kick": -2.6}, {"kick_eV": 35.7, "outcome": "no damage: the crystal healed", "farthest_move_of_the_struck_atom_Å": 3.11, "most_kinetic_energy_of_another_atom_eV": 10.0, "fs": 361, "steps": 160, "drift_in_energy_as_percent_of_the_kick": -4.1}, {"kick_eV": 42.8, "outcome": "no damage: the crystal healed", "farthest_move_of_the_struck_atom_Å": 4.27, "most_kinetic_energy_of_another_atom_eV": 12.0, "fs": 290, "steps": 151, "drift_in_energy_as_percent_of_the_kick": -2.8}, {"kick_eV": 46.9, "outcome": "no damage: the crystal healed", "farthest_move_of_the_struck_atom_Å": 3.22, "most_kinetic_energy_of_another_atom_eV": 13.2, "fs": 402, "steps": 184, "drift_in_energy_as_percent_of_the_kick": -3.7}, {"kick_eV": 51.4, "outcome": "counted as a vacancy and an interstitial: a chain of replacements ran 13.3 Å, right across the periodic cell, and its last atom filled the image of its own vacancy, which in a large crystal wouldn't be there", "farthest_move_of_the_struck_atom_Å": 3.12, "most_kinetic_energy_of_another_atom_eV": 14.4, "fs": 910, "steps": 330, "drift_in_energy_as_percent_of_the_kick": -6.6}], "course_of_the_weakest_damaging_kick_in_r²SCAN": {"kick_eV": 51.4, "columns": ["fs", "the struck atom's distance from its site, Å", "its kinetic energy, eV", "the cell's potential energy, eV"], "rows": [[2.71, 0.67, 45.5, 5.8], [3.63, 0.87, 36.91, 14.22], [5.61, 1.18, 9.91, 38.39]], "highest_potential_energy": {"eV": 38.39, "as_percent_of_the_kick": 75, "fs": 5.6, "the_struck_atom's_distance_from_its_site_Å": 1.18}, "most_kinetic_energy_of_another_atom": {"element": "In", "eV": 14.4, "fs": 10.2}, "closest_approaches_Å": {"Ga–Ga": 2.73, "Ga–In": 2.73, "Ga–O": 1.56, "Ga–Zn": 2.74, "In–In": 2.32, "In–O": 1.16, "In–Zn": 2.84, "O–O": 1.1, "O–Zn": 1.51, "Zn–Zn": 2.83}, "error_of_the_PAW_files_for_two_free_atoms_that_close_as_percent_of_the_kick": {"Ga–O": 0.3, "In–In": 0.0, "In–O": 1.7, "O–O": 0.7, "O–Zn": 0.3}}, "what_it_leaves_in_r²SCAN": {"kick_eV": 51.4, "outcome": "counted as a vacancy and an interstitial: a chain of replacements ran 13.3 Å, right across the periodic cell, and its last atom filled the image of its own vacancy, which in a large crystal wouldn't be there"}, "energies_by_method": {"about": "Single points in VASP, without spin, on the r²SCAN structures from the kick of 51.4 eV, each less the perfect cell's energy in the same method. They show how far the methods agree on the energies behind the threshold, and aren't thresholds themselves.", "potential_energy_of_its_highest_frame": {"r²SCAN": {"eV": 38.4}, "PBEsol": {"eV": 37.17, "percent_over_r²SCAN": -3.2}, "RPBE": {"eV": 38.04, "percent_over_r²SCAN": -0.9}, "HSE06": {"eV": 38.46, "percent_over_r²SCAN": 0.1}, "with_other_settings": {"r²SCAN on four k-points": {"eV": 38.43, "percent_over_r²SCAN": 0.1}, "r²SCAN at 900 eV, with the PAW files In_d_GW, Ga_d_GW, Zn_sv_GW, O_h_GW": {"eV": 38.71, "percent_over_r²SCAN": 0.8}}, "the_methods_agree_on_its_sign": true}}, "projectiles_from_r²SCAN's_threshold_for_any_damage": {"about": "The least energy with which each could hand a free atom of this element 49.1 eV, in one head-on collision. These aren't a real ion's thresholds: it loses energy on its way in and pushes on several atoms at once, but in a compound can hand on more by way of another element's atom.", "ions_eV": {"H": 220.0, "He": 76.7, "B": 51.0, "F": 49.5, "Ar": 60.1, "As": 84.7, "Xe": 127.0}, "electron_keV": 281.0}, "doubts": ["Some of these results are doubtful; see the notes after them."], "structures": {"about": "Lengths are in Å, positions are Cartesian, and atoms are counted from 0.", "primitive_cell": {"symbols": ["In", "In", "Ga", "Ga", "Zn", "Zn", "O", "O", "O", "O", "O", "O", "O", "O"], "cell": [[5.7629, 0.0, 0.0012], [0.0, 3.3002, 0.0], [-2.0026, 0.0, 8.5986]], "positions": [[1.8802, 1.6501, 4.2999], [4.7616, 0.0, 4.3005], [-0.0501, 1.6501, 7.3654], [3.8104, 1.6501, 1.2344], [2.8194, 0.0, 7.2937], [0.9409, 0.0, 1.3061], [1.958, 1.6501, 0.9223], [1.8024, 1.6501, 7.6775], [3.8109, 1.6501, 3.1772], [-0.0506, 1.6501, 5.4226], [4.7297, 0.0, 1.0303], [-0.9694, 0.0, 7.5695], [0.902, 0.0, 3.2909], [2.8583, 0.0, 5.3089]]}, "struck_atom_of_the_primitive_cell": 8, "supercell_in_primitive_vectors": [[-2, -1, -1], [1, -2, -1], [1, -3, 1]], "struck_atom_of_the_supercell": {"number": 8, "starts_at": [0.05, -8.25, -5.424]}}, "notes_on_the_results": {"doubts": ["At 46.9 eV the total energy drifted by -1.7 eV, or 4% of the kick.", "At 51.4 eV the damage is inferred and wasn't seen, since its chain of replacements ran right across the periodic cell into the image of its own vacancy.", "At 51.4 eV the total energy drifted by -3.4 eV, or 7% of the kick."]}, "run_times": ["r²SCAN relaxation of the crystal's own cell in VASP (14 atoms): 1,549 s on 16 vCPUs (Intel Xeon).", "r²SCAN relaxation in VASP (182 atoms): 1,929 s on 32 vCPUs (Intel Xeon).", "a leg of a r²SCAN trajectory in VASP, 33 runs (182 atoms): 1,813 to 7,469 s each on 32 vCPUs (AMD EPYC, Intel Xeon).", "r²SCAN relaxation after a trajectory, in VASP (182 atoms): 4,583 s on 32 vCPUs (Intel Xeon).", "single points in VASP (r²SCAN, PBEsol, RPBE), 2 runs (182 atoms): 899 to 1,508 s each on 32 vCPUs (AMD EPYC, Intel Xeon).", "single point in VASP (r²SCAN), 4 runs (182 atoms): 2,049 to 3,392 s each on 32 vCPUs (AMD EPYC).", "single points in VASP (r²SCAN, HSE06), 2 runs (182 atoms): 7,195 to 8,723 s each on 32 vCPUs (AMD EPYC, Intel Xeon).", "r²SCAN single point in VASP, with Bader's charges by critic2 (182 atoms): 679 s on 32 vCPUs (Intel Xeon)."]}